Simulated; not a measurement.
{"formula": "BaSi(PO4)2", "space_group": "C2/m", "property": "band gap's change with temperature", "method": {"name": "the non-adiabatic theory of Allen, Heine and Cardona, with r²SCAN's electrons and harmonic phonons from displaced atoms in a supercell, and a learned potential's thermal expansion", "program": "VASP 6.6.1, with our DFT code for the Born charges, the electronic permittivity and the expansion's effect on the gap; UPET 0.3.1 for the learned potentials; phonopy 4.13.0 to test the phonons; and our own scripts for the force constants, the longest polar waves, Fröhlich's estimate and the expansion", "known_error": "In our tests on tetrahedral group IV, III–V and II–VI semiconductors, 12 slopes near 300 K were typically 12% off measurement, mostly too gentle, and 15 zero-point shifts 40% off (most against the values in Miglio et al., arXiv:2011.12765), mostly too large in size, but other crystals may err far more: in LiH the method missed nearly all of the gap's measured fall from 0 to 300 K."}, "notes": ["Each shift, and each change of the cell, is from the static crystal, whose atoms are at rest. A band edge's shift is positive upward in energy. The edges' wave vectors are the ground state's, and a real or warm crystal may order its valleys otherwise. Excitons, spin–orbit coupling and the phonons' anharmonicity are left out.", "The thermal expansion is by the quasi-harmonic approximation to first order, in the learned potential PET-OMAD, on a structure that the potential relaxed and DFT didn't. Its strains are put on the cell that is given, and DFT gives their effect on the gap.", "Such potentials' expansions are typically 10 to 20% off measurement, and sometimes far more, and they often err on which axis expands more.", "The phonons were calculated in one supercell, of 96 atoms and with one wave vector for its electrons, and interpolated to a mesh of 16×16×12, with a correction for longer polar waves.", "A broadening of the levels by 20 meV leaves the polar phonons' part of the slope unsure by about 20%, and usually too steep.", "Fröhlich's binding, αħω, is what the field of the polar phonons alone would give a carrier at its band edge, and is only for comparison. Its mass is the square of the mean of √m over directions and over the edge's bands, a polar phonon's energy from the edge.", "A band edge's k is in the reciprocal vectors of the cell that is given.", "The gap at 300 K is the ground state's gap plus the shift, so it has that gap's error.", "The remaining notes are on the crystal's structure and ground state.", "The gap in r²SCAN is typically 20 to 30% too narrow, by our tests."], "caution": "Some of these results are doubtful; see the notes after them.", "structure": {"cell": {"a": 7.902, "b": 4.974, "c": 7.659, "beta": 94.73}, "sites": [["Ba", "2a", 0, 0, 0], ["Si", "2c", 0, 0, 0.5], ["P", "4i", 0.3658, 0, 0.6909], ["O", "4i", 0.2171, 0, 0.5524], ["O", "4i", 0.3203, 0, 0.8793], ["O", "8j", 0.0233, 0.2478, 0.3348]], "relaxed_in": "r²SCAN", "starting_structure": "a calculated one from the Open Quantum Materials Database"}, "values": {"slope_at_300_K_meV_per_K": -1.08, "zero_point_shift_meV": -682, "shift_at_300_K_meV": -879, "change_from_0_to_300_K_meV": -197, "band_gap_at_300_K_in_r²SCAN_eV": 5.34, "by_vibrations_at_a_fixed_lattice": {"slope_at_300_K_meV_per_K": -0.83, "zero_point_shift_meV": -632, "shift_at_300_K_meV": -779}, "by_thermal_expansion": {"slope_at_300_K_meV_per_K": -0.25, "zero_point_shift_meV": -50, "shift_at_300_K_meV": -100}, "valence_edge_at_a_fixed_lattice": {"at": "the zone-boundary point k = (0, 0, 0.5)", "slope_at_300_K_meV_per_K": 0.42, "zero_point_shift_meV": 380, "shift_at_300_K_meV": 453}, "conduction_edge_at_a_fixed_lattice": {"at": "Γ", "slope_at_300_K_meV_per_K": -0.41, "zero_point_shift_meV": -252, "shift_at_300_K_meV": -325}, "frohlich_coupling": {"hole": 6.4, "electron": 2.8}, "frohlich_binding_meV": {"hole": 396, "electron": 177}, "frohlich_mass_m_e": {"hole": 2.7, "electron": 0.53}, "mean_electronic_permittivity": 2.7, "mean_static_permittivity": 8.0, "mean_polar_phonon_meV": 62, "mean_phonon_meV": 65, "rms_displacement_along_one_axis_pm": {"O": {"0 K": 5.5, "300 K": 8.6}, "Si": {"0 K": 4.0, "300 K": 6.3}, "P": {"0 K": 3.8, "300 K": 6.1}, "Ba": {"0 K": 3.8, "300 K": 8.9}}, "volume_change_in_a_learned_potential_percent": {"0 K": 1.0, "300 K": 1.83}, "axes_change_at_300_K_in_a_learned_potential_percent": {"a": 0.71, "b": 0.28, "c": 0.78}}, "ground_state": {"method": "r²SCAN", "program": "our DFT code", "energy_above_hull_meV_per_atom": 0, "band_gap_eV": 6.22, "magnetic_order": "none"}, "notes_on_the_results": {"notes": ["A second learned potential, PET-MAD, gives its own expansion, likewise of a structure that it relaxed, which moves the gap by −42 meV at 0 K and −79 meV at 300 K, with a slope of −0.190 meV/K.", "Halving that mesh moves the shifts at 0 and 300 K by 29 and 8 meV, and the slope by 0.08 meV/K.", "Another valley lies close to the valence edge, and may shift differently.", "A hole couples so strongly that it may well trap itself, which this theory leaves out.", "In VASP's runs for the vibrations, the gap between the wave vectors of the ground state's edges is 6.24 eV before any shift."]}, "run_times": {"this_property": ["Our DFT code, r²SCAN single point, 8 runs (12 atoms): from 6 s (64 k-points) to 15 s (256 k-points) on 4 vCPUs (Intel Xeon), summing to 95 s.", "Our DFT code, r²SCAN DFPT permittivity and Born charges with their ground state (12 atoms, 64 k-points): 29 s on 16 vCPUs (Intel Xeon).", "The learned potential PET-OMAD, relaxation, and quasi-harmonic phonons in supercells (12-atom unit cell): 2.4 min on 4 vCPUs (AMD EPYC).", "Our DFT code, r²SCAN single point with band energies, 10 runs (12 atoms, 64 k-points): from 6 s (bands at 5 k-points) to 11 s (bands at 42 k-points) on 4 vCPUs, summing to 80 s.", "The learned potential PET-MAD, relaxation, and quasi-harmonic phonons in supercells (12-atom unit cell): 3.5 min on 4 vCPUs (AMD EPYC)."]}}